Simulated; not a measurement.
{"formula": "HgCdS2", "space_group": "P-4m2", "property": "spin–orbit splittings at the band edges", "method": {"name": "r²SCAN with spin–orbit coupling", "program": "dft", "known_error": "In our tests on 11 semiconductors with no atom heavier than tellurium, r²SCAN's split-off energies were typically 5% under the measured ones (in Carrier and Wei, arXiv:cond-mat/0403409), while its gaps are usually too narrow, and its spin splittings have had only one test against measurement (Sakano et al., arXiv:1205.3005)."}, "notes": ["The bands, and so the gap, were made self-consistent with spin–orbit coupling, with no atom moved.", "The remaining notes are on the crystal's structure and ground state.", "Without spin–orbit coupling, a narrow gap in r²SCAN+rVV10 of a compound of Sb, Te, Hg or Tl can be too wide as well as too narrow."], "caution": "Some of these results are doubtful; see the notes after them.", "structure": {"cell": {"a": 4.16, "c": 5.85}, "sites": [["Hg", "1a", 0, 0, 0], ["Cd", "1c", 0.5, 0.5, 0.5], ["S", "2g", 0, 0.5, 0.2533]], "relaxed_in": "r²SCAN+rVV10", "starting_structure": "a calculated one from the Open Quantum Materials Database"}, "values": {"r²SCAN_gap_without_the_coupling_eV": 0.65, "r²SCAN_gap_with_the_coupling_eV": 0.63, "valence_top_at": "Γ", "conduction_bottom_at": "Γ", "valence_spin_splitting_meV": 0, "valence_spin_splitting_coefficient_α_eV_Å": 0.17, "conduction_spin_splitting_meV": 0, "conduction_spin_splitting_coefficient_α_eV_Å": 0.14}, "ground_state": {"method": "r²SCAN+rVV10", "program": "dft", "energy_above_hull_meV_per_atom": 26, "magnetic_order": "none"}, "notes_on_the_results": {"notes": ["r²SCAN's gap with the coupling, 0.63 eV, is well under HSE06's with spin–orbit coupling, 1.22, which can make the spin splittings many times too large.", "Without the coupling, the valence edge at Γ has three levels within 21 meV. With it, the second pair of levels there lies 30 meV lower than the first, and the third 44 meV lower. The closest fit to one threefold level has a split-off energy of 34 meV, with the reverse of the coupling's sign in p orbitals. That doesn't count as a value, since unrelated levels can fit so small an energy by chance.", "Without the coupling, the conduction edge isn't a threefold level that lies clear of the other bands, so it gets no split-off energy.", "Spins at the valence edge: the band's two branches lie within 1 meV of each other. Near Γ they part by 2αk, with a linear coefficient α of 0.17 eV Å across [0 0 1] and next to nothing along it. The two branches carry next to no spin. What they have is about 9% of a full spin, and its share on one axis, 50%, doesn't count.", "Spins at the conduction edge: the band's two branches lie within 1 meV of each other. Near Γ they part by 2αk, with a linear coefficient α of 0.14 eV Å across [0 0 1] and next to nothing along it. The spins turn the opposite way to k as k goes round the point, in Dresselhaus's pattern. Their component along any one axis makes up at most 50% of their squared length, with each direction of k weighted by its splitting squared. By the same measure, Rashba's pattern makes up 0%."]}, "run_times": {"this_property": ["r²SCAN single point, 2 runs (4 atoms): 6 s (96 k-points) and 8 s (392 k-points) on 4 vCPUs (AMD EPYC).", "r²SCAN single point with band energies, 2 runs (4 atoms, 216 k-points): 9 s (bands at 3 k-points) and 10 s (bands at 138 k-points) on 4 vCPUs (Intel Xeon).", "r²SCAN+SOC single point with band energies (4 atoms, 150 k-points, with a search for the band edges over many further k-points): 7 s on 16 vCPUs (AMD EPYC).", "Together these used 4.1 vCPU-minutes."]}}